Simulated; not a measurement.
{"formula": "TaSi2", "space_group": "P6_222", "property": "dilute substitutional solute", "of": {"solute": "Ir"}, "method": {"name": "r²SCAN supercell, relaxed in a fixed cell and corrected for its strain", "program": "dft", "known_error": "In pure non-magnetic metals, plain r²SCAN missed 22 measured heats of solution by 0.13 eV on average and up to 0.5, 32 changes of volume by 0.6 Å³ and up to 3.8, with transition metals' the worst, and 18 bindings with a vacancy by 0.07 eV and up to 0.2, and all three heats at saturation were 0.3 to 0.7 eV too high; no compound was checked."}, "notes": ["One atom of Ir took the place of one of Ta or Si in a supercell of 72 atoms that repeats every 9.6 Å, and the atoms were relaxed in the fixed cell. Each of two unlike sites was calculated.", "No site between the atoms was calculated. Each relaxation kept its starting symmetry, so a lower form with less would have been missed. Zero-point motion and the entropy of vibrations are left out.", "The values leave out spin–orbit coupling."], "structure": {"cell": {"a": 4.78, "c": 6.555}, "sites": [["Ta", "3c", 0.5, 0, 0], ["Si", "6i", 0.1583, 0.3166, 0]], "relaxed_in": "r²SCAN", "starting_structure": "a calculated one from the Materials Project"}, "values": {"replaces": "Ta", "heat_of_solution_from_its_element_eV": -0.02, "chemical_potential_of_the_replaced_atom_for_that_heat_from_its_element_eV": -1.38, "heat_of_solution_at_saturation_eV": 1.75, "change_of_volume_Å3_per_solute_atom": -4.2, "strongest_binding_with_a_neighbouring_vacancy_eV": 0.87, "that_vacancy_is_of": "Si"}, "ground_state": {"method": "r²SCAN", "program": "dft", "energy_above_hull_meV_per_atom": 0, "magnetic_order": "none"}, "notes_on_the_results": {"notes": ["Its heat of solution on Ta is −0.02 eV, counted from fcc Ir (space group Fm-3m). That is for the growth of the host that favours the solute most, with a chemical potential, counted from the element at 0 K, of −1.38 eV for Ta, in equilibrium with elemental Si. It would be 0.76 eV on Si, in the growth that favours each. So those differences aren't site preferences. In a growth in which the host is poorest in Ta, the Ir prefers the site of Ta to that of Si by 1.00 eV. In a growth in which the host is poorest in Si, the Ir prefers the site of Ta to that of Si by 0.34 eV. At saturation the heat on Ta is 1.75 eV, with chemical potentials, counted from the elements at 0 K, of −1.78 eV for Ir and −1.38 eV for Ta, in equilibrium with elemental Si and solid Ir₃Si₅ from the Materials Project. The higher that is, the less dissolves.", "Relaxing moves the nearest atoms: 10 Si by 0.02 Å outwards on average. By the cell's stress and the host's bulk modulus, each atom of Ir would shrink the crystal by 4.2 Å³, or 29% of a mean atom's volume. The Ir has next to no moment.", "Its binding energy with a vacancy of Si at 2.60 Å is 0.87 eV, so they attract. There the Ir, which is on Ta, moves 0.11 Å away from the empty site. With other neighbours it is 0.68 eV for Si at 2.73 Å, 0.59 eV for Si at 2.83 Å and 0.36 eV for Ta at 3.24 Å. Each is counted from the solute and the vacancy in cells of their own, with every cell corrected for its strain. A lone vacancy takes 2.02 eV on Si and 2.12 eV on Ta, in the growth for which the heat of solution is given."]}, "run_times": {"this_property": ["Choice of a supercell: 3 s on 16 vCPUs (AMD EPYC).", "r²SCAN single point, 3 runs (9 atoms, 1,440 k-points): 17 to 19 s each on 4 vCPUs (AMD EPYC), summing to 53 s.", "r²SCAN single point, 20 runs: from 62 s (71 atoms, 18 k-points, spin-polarised) to 6.2 min (71 atoms, 180 k-points) on 16 vCPUs (AMD EPYC), summing to 50 min.", "r²SCAN relaxation in a fixed cell, 16 runs (18 k-points): from 38 s (72 atoms, 4 steps) to 86 s (71 atoms, 7 steps) on 16 vCPUs (AMD EPYC), summing to 15 min.", "Together these used 18 vCPU-hours.", "Its runs, timed or not, include those on the perfect crystal, but not any shared ones behind its elements' energies and its competing phases."]}}